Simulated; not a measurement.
{"formula": "Cu3SbS4", "space_group": "Pmn2_1", "property": "electric field gradients and quadrupole couplings", "method": {"name": "r²SCAN", "program": "dft", "known_error": "In our tests on 74 crystals, 83 quadrupole couplings of various elements lay typically 10% from the measured ones, and within 25% four times in five, though small ones can be far off."}, "notes": ["The gradients are for atoms at rest. Vzz is the tensor's principal value of largest size. A coupling is the size of eQVzz/h, for the isotope's tabulated quadrupole moment Q (Stone, IAEA, INDC(NDS)-0833, 2021). A site's number counts its element's sites in the structure's order.", "Spin–orbit coupling is left out, which can move the gradients at and beside Sb. In our tests it moved some heavy elements' by next to nothing, and Bi's in Bi₂Se₃ by over half.", "The remaining notes are on the crystal's structure and ground state.", "A real form can lie above another if it is made at high pressure or temperature. DFT can also misrank two forms, as r²SCAN puts rutile above anatase, and hcp Co above bcc.", "r²SCAN puts Cu's and Ag's filled d levels too high, so such a compound's gap is typically 0.6 to 1.1 eV too narrow, and can close."], "caution": "Some of these results are doubtful; see the notes after them.", "values": {"sites": {"Cu1": {"Vzz_1e21_V_per_m2": 1.52, "asymmetry": 0.03, "Vzz_axis": "at 70° to its shortest bond (to S)", "isotope": "63Cu", "quadrupole_coupling_size_MHz": 8.11, "highest_NQR_line_MHz": 4.06}, "Cu2": {"Vzz_1e21_V_per_m2": -2.22, "asymmetry": 0.66, "Vzz_axis": "at 62° to its shortest bond (to S)", "isotope": "63Cu", "quadrupole_coupling_size_MHz": 11.8, "highest_NQR_line_MHz": 6.32}, "Sb": {"Vzz_1e21_V_per_m2": 1.07, "asymmetry": 0.56, "isotope": "121Sb", "quadrupole_coupling_size_MHz": 14.1, "highest_NQR_line_MHz": 4.02}, "S1": {"Vzz_1e21_V_per_m2": 16.1, "asymmetry": 0.1, "isotope": "33S", "quadrupole_coupling_size_MHz": 27.1, "highest_NQR_line_MHz": 13.6}, "S2": {"Vzz_1e21_V_per_m2": 16.9, "asymmetry": 0.02, "isotope": "33S", "quadrupole_coupling_size_MHz": 28.4, "highest_NQR_line_MHz": 14.2}, "S3": {"Vzz_1e21_V_per_m2": 15.6, "asymmetry": 0.02, "isotope": "33S", "quadrupole_coupling_size_MHz": 26.2, "highest_NQR_line_MHz": 13.1}}}, "structure": {"cell": {"a": 7.551, "b": 6.544, "c": 6.265}, "sites": [["Cu", "2a", 0, 0.1664, 0], ["Cu", "4b", 0.2514, 0.3317, 0.499], ["Sb", "2a", 0, 0.8332, 0.5025], ["S", "2a", 0, 0.1802, 0.6355], ["S", "2a", 0, 0.8324, 0.1144], ["S", "4b", 0.2388, 0.3429, 0.1351]], "relaxed_in": "r²SCAN", "starting_structure": "a calculated one from the Materials Project"}, "ground_state": {"method": "r²SCAN", "program": "dft", "energy_above_hull_meV_per_atom": 21, "magnetic_order": "none"}, "notes_on_the_results": {"notes": ["By Löwdin's projections, Cu1's d orbitals hold 9.76 electrons, and dxy + dx²−y² − (dxz + dyz)/2 − dz² is +0.03, with z along the axis of Vzz; Cu2's d orbitals hold 9.76 electrons, and dxy + dx²−y² − (dxz + dyz)/2 − dz² is −0.04, with z along the axis of Vzz. These counts move charge from anions to cations, so they compare only between sites with like neighbours, and to about 0.03 electron. A positive imbalance makes Vzz more positive, but uneven p orbitals, which aren't counted, often outweigh it.", "At Sb, S1, S2 and S3, a coarser mesh of k-points may change the gradient by up to a quarter, or by 0.04 × 10²¹ V/m² where it is small.", "The remaining notes are on the crystal's structure and ground state.", "Another structure of this formula, a measured one (COD 9011133) in space group I-42m, lies 7 meV per atom below the crystal."]}, "run_times": {"this_property": ["r²SCAN single point with electric field gradients, 2 runs (16 atoms): 14 s (300 k-points) and 21 s (588 k-points) on 16 vCPUs (AMD EPYC).", "r²SCAN single point (16 atoms, 300 k-points): 38 s on 16 vCPUs (Intel Xeon).", "Together these used 19 vCPU-minutes."]}}